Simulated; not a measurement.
{"formula": "Ba4Sn3O10", "space_group": "I4/mmm", "property": "point defect", "of": {"defect": "Pm on Ba's site", "site": ["Ba", "4e", 0, 0, 0.2969]}, "method": {"name": "r²SCAN supercell at one k-point, searched from several starting structures in PBEsol, relaxed in VASP, given its energies by single points in our DFT code, corrected for its size, and set against HSE06's band edges, with the 4f electrons of Pm held in the core, as many as Pm³⁺ has", "program": "VASP 6.6.1 for the supercells' structures, with our DFT code for their energies, our DFT code for the band edges and the permittivity, and pydefect 0.10.1 for the correction", "known_error": "This sort of defect wasn't checked systematically, but donors' levels deeper than 0.1 eV were 0.4 eV from measured ones on average, and anion vacancies' 0.6 eV; any level at which the 4f shell of Pm gains or loses an electron is missing, and so is any charge that needs one; formation energies were 0.5 eV off for Schottky and Frenkel pairs, nearly all in halides, and a like calculation of neutral oxygen vacancies was 0.8 eV off. All those tests but the oxygen vacancies' had VASP's energies for the supercells, and not our DFT code's. The cells weren't relaxed again in our DFT code, which would usually change the energies only slightly."}, "notes": ["Charges from +1 to −1 were calculated, in a supercell of 85 atoms whose images lie 9.3 Å apart. There, at one mean-value k-point, away from Γ, VASP relaxed eleven defect structures with PBEsol, and then, with r²SCAN, the best at each charge that the defect held. A relaxation stops, often at its first step in the second functional, once it is predicted to gain under 4 meV more in the first or 8 meV in the second, and that gain is counted. One that runs out of steps may have up to 50 meV left. The size correction (after Kumagai and Oba) uses a static permittivity of 14.9 to 18.6 by axis. Of two sites it is on the one that is lowest at a charge of +1, by 0.22 eV in PBEsol. Its other charges were started only there, and on another site its levels may differ.", "The remaining notes are on the crystal's structure and ground state.", "The gap of an oxide of Zn, Cd, In or tetravalent Sn in r²SCAN is often half the real one."], "caution": "Some of these results are doubtful; see the notes after them.", "values": {"host_band_gap_eV": 3.13, "stable_charges": [1, 0], "further_charges_may_be_stable": true, "transition_levels": [{"charges": "+1/0", "above_valence_band_eV": 3.11, "below_conduction_band_eV": 0.01, "kind": "shallow donor"}], "formation_energy_with_fermi_level_at_valence_band_top_eV": {"+1": -2.18, "0": 0.93}, "formation_energy_with_fermi_level_in_mid_gap_eV": -0.62, "growth_for_these_energies": {"favours_the_defect": "most", "chemical_potentials_from_elements_at_0_K_eV": {"Pm": -4.45, "Ba": -2.84}, "in_equilibrium_with": ["elemental Sn", "solid BaSnO₃ from the Materials Project", "solid Pm₂O₃ from the Materials Project"]}}, "structure": {"cell": {"a": 4.143, "c": 29.83}, "sites": [["Ba", "4e", 0, 0, 0.2969], ["Ba", "4e", 0, 0, 0.4313], ["Sn", "2a", 0, 0, 0], ["Sn", "4e", 0, 0, 0.1387], ["O", "4c", 0, 0.5, 0], ["O", "4e", 0, 0, 0.0692], ["O", "4e", 0, 0, 0.2078], ["O", "8g", 0, 0.5, 0.1379]], "relaxed_in": "r²SCAN", "starting_structure": "a calculated one from the Alexandria database"}, "ground_state": {"method": "r²SCAN", "program": "our DFT code", "energy_above_hull_meV_per_atom": 0, "magnetic_order": "none"}, "notes_on_the_results": {"notes": ["Aligned by the mean electrostatic potential, HSE06's valence-band top lies 0.82 eV below r²SCAN's, and its conduction-band bottom 0.14 eV above r²SCAN's, whose gap is 2.17 eV with the supercell's settings. These values leave out spin–orbit coupling, which hardly changes the ground state's gap. Unless it is said below, a deep level stays put while those edges move, so its depth changes by that edge's shift.", "The formation energies and levels are from single points in our DFT code with r²SCAN, at the same k-point, on the structures that VASP relaxed: the perfect cell's and the defect's at a charge of +1. The elements' energies are our DFT code's too, as the chemical potentials are. The structures, the spins, the orbitals that decide which states count and the band masses are VASP's. So are r²SCAN's own gap and band edges above. Our DFT code holds the 4f electrons of Pm in the core too, with an f projector that was set by agreement with VASP.", "The level (+1/0) is shallow: no deeper state of its electron was found by a search that began in PBEsol, and a hydrogen-like model with a calculated band mass of 0.34 free-electron masses binds it by roughly 0.015 eV.", "At a charge of +1, it has 9 O at 2.61 to 2.72 Å, where Ba had 9 O at 2.66 to 2.93 Å.", "The 4f electrons of Pm are held in the core, so any band edge, level or trapping that they would bring is left out. At a charge of −1 the extra electrons spread widely from each of the search's usual starting structures that settled in PBEsol, whose conduction band lies too low. So four distorted starting structures were relaxed again at a k-point where that band lies 1.40 eV higher. None gave a settled structure with those electrons localised in the gap. A DX centre isn't ruled out.", "O₂ is taken as no richer than at 1000 K and 1 bar, and all else is at 0 K. With the Fermi level less than 2.18 eV above the valence-band top its energy is below zero, so it would form until it had pushed the Fermi level back.", "Only the nearest neighbours are listed, so longer bonds may be left out. HSE06 often makes so wide a gap too narrow, by a few tenths of an eV or, in the widest, by over 2 eV, so levels may lie further from one edge or both than is given, and one just inside the true gap may be missed. The edges' error also passes into the formation energies of charged states, and of those with a shallow or localised carrier."]}, "run_times": {"this_property": ["Our DFT code, r²SCAN single point, 2 runs: 8 s (17 atoms, 49 k-points) and 29 s (85 atoms, 1 k-point) on 4 vCPUs.", "Our DFT code, r²SCAN single point (85 atoms, 1 k-point, charged cell): 17 s on 16 vCPUs (Intel Xeon).", "Our DFT code, HSE06 single point with band energies (17 atoms, 49 k-points, bands at 2 k-points): 71 s on 16 vCPUs (AMD EPYC).", "Our DFT code, r²SCAN single point with band energies (17 atoms, 81 k-points, bands at 4 k-points): 13 s on 4 vCPUs (AMD EPYC).", "Our DFT code, r²SCAN DFPT Γ-point phonons, permittivity and Born charges with their ground state (17 atoms, 81 k-points, further k-points of its own for the field's response): 46 s on 16 vCPUs (AMD EPYC).", "pydefect, finite-size charge corrections, 11 runs: 2 to 3 s each on 4 vCPUs (AMD EPYC), summing to 23 s.", "Its runs, timed or not, include those on the perfect crystal, and any on an element, but not those behind its hull of competing phases."]}}